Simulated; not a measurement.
{"formula": "Ba2CeFeO6", "space_group": "Fm-3m", "property": "magnetic ordering temperature, exchange couplings and magnons", "method": {"name": "r²SCAN linear response, with a classical Monte Carlo", "program": "The DFT code and UppASD 6.0.2"}, "notes": ["These values belong to the calculated collinear order, which may well not be the real one, and another order would have others.", "The spins are turned slightly, with all the electrons free to relax, and the energy is mapped on E = −Σ J e·e over pairs of unit vectors, so a positive J favours parallel spins.", "The response leaves out the U with which the crystal was relaxed.", "The model leaves out anisotropy, which can hold a collinear order against a small gain.", "The Curie–Weiss temperature is much rougher than an ordering temperature, and can have the wrong sign where couplings compete.", "A coupling's neighbours are the number of such pairs that an atom of its first site has, on average.", "The remaining notes are on the crystal's structure and ground state.", "r²SCAN+U can choose the wrong magnetic order, or give one to a crystal that really has none."], "caution": "Some of these results are doubtful; see the notes after them.", "values": {"curie_temperature_K": null, "mean_field_temperature_K": null, "curie_weiss_temperature_K": 283, "model_keeps_the_order": false, "magnon_bandwidth_meV": null, "mean_spins_with_what_they_induce_μB": {"Fe": 4.0}, "chief_couplings": [{"pair": "Fe–Fe", "distance_Å": 5.91, "neighbours": 12, "J_meV": -0.08}, {"pair": "Fe–Fe", "distance_Å": 8.36, "neighbours": 6, "J_meV": 12.3}, {"pair": "Fe–Fe", "distance_Å": 16.72, "neighbours": 6, "J_meV": 0.1}]}, "structure": {"cell": {"a": 8.362}, "sites": [["Ba", "8c", 0.25, 0.25, 0.25], ["Ce", "4a", 0, 0, 0], ["Fe", "4b", 0.5, 0.5, 0.5], ["O", "24e", 0.2641, 0, 0]], "relaxed_in": "r²SCAN+U (U = 1 eV on Ce and 2.5 eV on Fe)", "starting_structure": "a calculated one from the Alexandria database"}, "ground_state": {"method": "r²SCAN+U", "program": "dft", "energy_above_hull_meV_per_atom": 33, "magnetic_order": "ferromagnetic", "kind_of_order_is_decided_in_this_method": false}, "notes_on_the_results": {"notes": ["An oxide or a halide without a gap is often a false metal, whose couplings can be far from the real crystal's.", "In this calculation it is a metal. The moment on Ce (0.11 μB) counts as induced, and not as a spin. Induced moments are by Hirshfeld's partitioning.", "All of one atom's couplings add up to: Fe +73.1 meV. The model fades them out between 12 and 24 Å, and each sum is of the faded ones, though the chief couplings are given whole.", "Cooled in UppASD, the model ends in a spiral or canted state, 0.79 meV per spin below this order. That gain is 2.1% of the cooled state's energy. In that state the Fe–Fe pairs at 5.91 Å that are parallel in this order have a mean cosine of −0.33, and the Fe–Fe pairs at 13.22 Å that are parallel in this order have a mean cosine of −0.33.", "In a classical Monte Carlo (UppASD) the cooled state orders at 216 K, against 289 K in mean field. Since that state isn't the collinear order that was calculated, neither of its temperatures is given as a value.", "The response is on a k-mesh of 729 points, with a smearing of 0.1 eV.", "A metal's distant couplings converge slowly. In our test on 142 metals of up to 16 atoms, by the force theorem, a k-mesh 1.5 times as fine, with the couplings faded out by 36 Å, changed the mean-field temperature by a median 1%. It changed those stiffnesses and magnon speeds that we would give as values by a median 3%, and one in ten by over 14%, and it reversed the order's stability against small turns in 9 of the metals.", "The remaining notes are on the crystal's structure and ground state.", "The magnetic order is undecided, since the lowest states are too close to rank with confidence.", "The Fe ions lie on a symmetry axis and, by a rough count from the net moment, may have their d level partly filled. Uniform strains that split it led to no clearly lower state, but no run started from a Jahn–Teller distortion that alternates from ion to ion. So r²SCAN+U could have missed a gap that needs such a distortion, or an order of the orbitals or charges.", "The crystal comes out as a metal with its U, which suits insulators: a U favours moments, and an order of charges or orbitals that would open a gap can be missed."]}, "run_times": {"this_property": ["r²SCAN single point (10 atoms, 5×5×5 k-mesh, spin-polarised, light settings): 13 s on 4 vCPUs (Intel Xeon).", "r²SCAN single point with exchange couplings (10 atoms, 9×9×9 k-mesh, spin-polarised): 4.2 min on 4 vCPUs (Intel Xeon).", "UppASD, classical Heisenberg Monte Carlo temperature scan with the model's ground state (1 spin and 190 couplings per cell, supercells of some thousands of spins): 3.8 min on 2 vCPUs (AMD EPYC).", "Together these used 25 vCPU-minutes."]}}